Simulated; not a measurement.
{"formula": "Sr4AuBi2", "space_group": "R-3m", "property": "Mössbauer parameters", "of": {"nucleus": "197Au"}, "method": {"name": "r²SCAN+rVV10", "program": "dft", "known_error": "Those of linear gold(I) were 11 to 38% too small, and those of square-planar gold(III) up to 1.9 mm/s off, most of all where the measured one is near zero."}, "notes": ["Spin–orbit coupling is left out, which can move the gradients at and beside Au and Bi. In our tests it moved some heavy elements' by next to nothing, and Bi's in Bi₂Se₃ by over half.", "The line was fitted to shifts from −1.47 to +2.45 mm/s, so one outside that range may be further off."], "structure": {"cell": {"a": 5.598, "c": 27.554}, "sites": [["Sr", "6c", 0, 0, 0.1213], ["Sr", "6c", 0, 0, 0.3708], ["Au", "3a", 0, 0, 0], ["Bi", "6c", 0, 0, 0.2458]], "relaxed_in": "r²SCAN+rVV10", "starting_structure": "a calculated one from the Alexandria database"}, "values": {"sites": {"Au": {"isomer_shift_mm_per_s": null, "quadrupole_splitting_mm_per_s": 0.01}}}, "ground_state": {"method": "r²SCAN+rVV10", "program": "dft", "energy_above_hull_meV_per_atom": 96, "magnetic_order": "none"}, "notes_on_the_results": {"notes": ["The parameters are for atoms at rest. Velocities are for the γ ray of 77.3 keV. The splitting has the sign of eQVzz, for the ground level's tabulated quadrupole moment Q of +547 mb (Stone, IAEA, INDC(NDS)-0833, 2021).", "At Au the isomer shift comes out as +7.47 mm/s.", "At Au, a coarser mesh of k-points changes the quadrupole splitting by 0.01 mm/s.", "So its gradient, in 10²¹ V/m², isn't given as a value: Vzz = +0.053 along c (towards a neighbouring Sr) and η = 0.", "By Löwdin's projections in the DFT code, Au's d orbitals hold 9.75 electrons, and dxy + dx²−y² − (dxz + dyz)/2 − dz² is 0.00, with z along the axis of Vzz. These counts move charge from anions to cations, so they compare only between sites with like neighbours, and to about 0.03 electron. A positive imbalance makes Vzz more positive, but uneven p orbitals, which aren't counted, often outweigh it.", "The isomer shift is against a source in Pt, from the density at the nucleus by a straight line that is fitted to the measured shifts of 12 sites. It misses those by nearly a fifth of their range, so the shift isn't given as a value."]}, "run_times": {"this_property": ["r²SCAN+rVV10 single point with electric field gradients (7 atoms, 1,728 k-points): 56 s on 4 vCPUs (Intel Xeon).", "r²SCAN+rVV10 single point with electric field gradients on a coarser k-mesh as a check (7 atoms, 864 k-points): 30 s on 4 vCPUs (Intel Xeon).", "r²SCAN+rVV10 single point (7 atoms, 392 k-points): 36 s on 4 vCPUs (Intel Xeon).", "Together these used 8.1 vCPU-minutes."]}}